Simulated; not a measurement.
{"formula": "LiYbAlF6", "space_group": "P-31c", "property": "quasiparticle band gap", "method": {"name": "G₀W₀ from HSE06 with the DFT code's correction for the incomplete basis, without phonons or spin–orbit coupling", "program": "The DFT code, with the basis correction from", "known_error": "In our tests on 3 compounds of Yb, G₀W₀ from HSE06 with the basis correction and the self-energy's diagonal alone missed 3 measured band gaps by 0.4 eV on average (by 24% in the median) and by 0.5 at worst, and was always too wide. Spin–orbit coupling was left out of those tests."}, "notes": ["Excitons absorb light below this gap: in our calculations on halides by 0.1 eV in a network with a narrow gap, as in PbI₂, and by 0.5 to 2.3 eV where the gap is wide or the complexes are separate, as in NaCl, LiF and Cs₂TiBr₆.", "The remaining notes are on the crystal's structure and ground state.", "r²SCAN binds trivalent Yb too weakly, by about 0.6 eV for each Yb atom beyond its usual error, and divalent YbCl₂ by 0.4, in our tests against measurement.", "r²SCAN puts ytterbium's filled 4f states too high, so the real gap may be much wider than r²SCAN's."], "caution": "Some of these results are doubtful; see the notes after them.", "values": {"band_gap_eV": 6.44, "gap_type": "direct, or nearly so", "valence_top_at": "Γ", "conduction_bottom_at": "Γ", "least_direct_gap_eV": 6.44, "numerical_error_eV": 0.3, "quasiparticle_weight_at_valence_top": 0.81, "quasiparticle_weight_at_conduction_bottom": 0.91, "gap_between_the_same_states_in_HSE06_eV": 2.95, "gap_between_the_same_states_with_bare_exchange_eV": null, "band_gap_with_spin_orbit_eV": null}, "structure": {"cell": {"a": 5.019, "c": 9.845}, "sites": [["Li", "2c", "1/3", "2/3", 0.25], ["Yb", "2b", 0, 0, 0], ["Al", "2d", "2/3", "1/3", 0.25], ["F", "12i", 0.0287, 0.3797, 0.6453]], "relaxed_in": "r²SCAN", "starting_structure": "a calculated one from the Materials Project"}, "ground_state": {"method": "r²SCAN", "program": "dft", "energy_above_hull_meV_per_atom": 0, "band_gap_eV": 0.25, "band_gap_with_spin_orbit_eV": 0.0, "magnetic_order": "none"}, "notes_on_the_results": {"notes": ["Other k-points, in another valley or along a flat band, lie so near an edge in energy that whether the gap is direct is too close to tell. Taken at face value, the valence band is about as high at M as at Γ.", "On 75 k-points, with the screening and the empty bands cut off at 100 eV, G₀W₀'s gap is an unconverged 5.71 eV between the final edge states. Extrapolating the mesh, from 32 and 75 points, changes that by −0.01 eV. The DFT code's own correction for the incomplete basis, taken from two further runs on that finer mesh, one without it and one with it and with the program's own choice of bands and screening cutoff, changes it by +0.74 eV. The numerical error is about ±0.30 eV, mostly from the basis. The basis's share of that error isn't measured for this crystal, but is taken as 40% of the correction, and at least 0.25 eV.", "An edge lies at a k-point that only the coarser mesh has, so the gap with bare exchange isn't given.", "The compact f levels of Yb converge very slowly with the basis in GW, so where they form a band edge, the gap rests on the DFT code's correction for that basis, and may be off by a few tenths of an eV. Its accuracy isn't established for Yb, where the error may be larger.", "The filled 4f level of Yb may form the valence top.", "Spin–orbit coupling on Yb can narrow the gap by tenths of an eV or more where its p, d or f states form a band edge, above all a degenerate one.", "The gap with spin–orbit coupling isn't given as a value. The coupling leaves r²SCAN with little or no gap. Adding its shifts all the same would leave 6.20 eV, which may be far out.", "As is usual, this G₀W₀ takes only the self-energy's diagonal, and linearises the quasiparticle equation. The weights Z are from the runs without the basis correction.", "The DFT code gives the quasiparticle levels and their correction for the basis, and our own scripts extrapolate them in k-points and interpolate them onto a denser mesh of k-points."]}, "run_times": {"this_property": ["G₀W₀@HSE06 quasiparticle energies with their ground state (18 atoms, 32 k-points, 560 bands, 100 eV screening cutoff): 34 s on 16 vCPUs (AMD EPYC).", "G₀W₀@HSE06 quasiparticle energies with their ground state (18 atoms, 75 k-points, 560 bands, 100 eV screening cutoff): 51 s on 60 vCPUs (Intel Xeon).", "r²SCAN single point with band energies, 2 runs (18 atoms, 144 k-points): 11 s (bands at 2 k-points) and 12 s (bands at 11 k-points) on 4 vCPUs (AMD EPYC).", "G₀W₀@HSE06 quasiparticle energies without the basis correction, with their ground state (18 atoms, 75 k-points, 560 bands, 100 eV screening cutoff): 11 min on 4 vCPUs (Intel Xeon).", "G₀W₀@HSE06 quasiparticle energies with the basis correction, with their ground state (18 atoms, 75 k-points, 363 bands, 100 eV screening cutoff): 14 min on 4 vCPUs (Intel Xeon).", "r²SCAN+SOC single point with band energies (18 atoms, 75 k-points, with a search for the band edges over many further k-points): 18 s on 16 vCPUs (AMD EPYC).", "Together these used 2.7 vCPU-hours."]}}